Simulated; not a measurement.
{"formula": "Sn2IF3", "space_group": "Cmcm", "property": "band gap under pressure", "method": {"name": "r²SCAN, from cells of slightly less and more volume with the shape and atoms relaxed, at 0 K", "program": "dft", "known_error": "In our tests of r²SCAN on nine mostly stiff crystals without moments, the gap's dE/d ln V was on average 1.0 eV from the measured one and its dE/dP 7 meV per GPa, though a soft crystal's error per GPa can be many times that."}, "notes": ["The slopes leave out spin–orbit coupling, which can change them.", "The remaining notes are on the crystal's structure and ground state.", "The gap of a halide in r²SCAN is typically 25 to 35% too narrow, by our tests.", "With spin–orbit coupling a gap in r²SCAN is usually too narrow, so it needn't be nearer the real one than the gap without."], "values": {"gap_slope_with_pressure_meV_per_GPa": -142, "gap_slope_with_log_volume_eV": 2.4, "least_direct_gap_slope_with_log_volume_eV": 2.03, "hydrostatic_bulk_modulus_GPa": 16.9}, "structure": {"cell": {"a": 4.311, "b": 14.168, "c": 9.055}, "sites": [["Sn", "8f", 0, 0.1416, 0.0382], ["I", "4c", 0, 0.4987, 0.25], ["F", "4c", 0, 0.2077, 0.25], ["F", "8f", 0, 0.2902, 0.5399]], "relaxed_in": "r²SCAN", "starting_structure": "a calculated one from the Materials Project"}, "ground_state": {"method": "r²SCAN", "program": "dft", "energy_above_hull_meV_per_atom": 0, "band_gap_eV": 2.81, "band_gap_with_spin_orbit_eV": 2.69, "magnetic_order": "none"}, "notes_on_the_results": {"notes": ["With 2% less and more volume (steps of 0.02 in ln V), and the shape and atoms relaxed, the pressure changes by +0.37 and −0.30 GPa, which is a bulk modulus of 16.9 GPa. Each 1% of volume changes a by 0.10%, b by 0.73% and c by 0.17%.", "The r²SCAN gap changes by −48 meV when squeezed and by +48 meV when stretched, so dE/d ln V is 2.40 eV and dE/dP is −142.0 meV per GPa.", "The least direct gap changes by −40 meV when squeezed and by +41 meV when stretched, so its dE/d ln V is 2.03 eV and its dE/dP is −120.4 meV per GPa."]}, "run_times": {"this_property": ["r²SCAN relaxation in a fixed cell, 8 runs (12 atoms, 144 k-points): from 6 s (1 step) to 18 s (5 steps) on 16 vCPUs (AMD EPYC), summing to 97 s.", "r²SCAN single point with band energies, 3 runs (12 atoms, 48 k-points, bands at 31 k-points): 15 to 18 s each on 4 vCPUs, summing to 49 s.", "Together these used 29 vCPU-minutes."]}}